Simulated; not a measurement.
{"formula": "Ba3(BO3)2", "space_group": "R-3c", "property": "Seebeck coefficient against doping and temperature", "of": {"carriers": "holes"}, "method": {"name": "Boltzmann equation at a constant relaxation time, on r²SCAN's bands with spin–orbit coupling", "program": "The DFT code and BoltzTraP2 26.3.1", "known_error": "In our only tests with gaps over 1 eV in r²SCAN, on three oxides and TiCoSb, whose gaps reach 2.2 eV, it fell short of all 14 measured coefficients, typically by a third."}, "notes": ["BoltzTraP2 interpolated the bands from 117 k-points that symmetry leaves distinct, and misses further points near the edges by about 2 meV.", "Each mass is that of one parabolic band with as many holes and the same conductivity or Seebeck coefficient.", "The values without an axis are for grains of all orientations side by side.", "While one sign of carrier conducts, the coefficient depends on how the relaxation time changes with energy, and not on its length. The second set of values has scattering in proportion to the density of states, which in doped crystals missed measurements by more, nearly always falling short, and sometimes had the wrong sign.", "Doping only moves the Fermi level in the static crystal's bands, which is crude at 10²¹ per cm³. Phonon drag and polarons are left out, and whether the crystal can be so doped or so heated isn't calculated.", "The remaining notes are on the crystal's structure and ground state.", "The gap in r²SCAN is typically 20 to 30% too narrow, by our tests."], "caution": "Some of these results are doubtful; see the notes after them.", "values": {"net_doping_per_cm3": [1e+18, 1e+19, 1e+20, 1e+21], "seebeck_coefficient_microvolt_per_K": {"300 K": [872, 673, 475, 280], "600 K": [920, 722, 523, 324], "900 K": [925, 726, 528, 327]}, "seebeck_coefficient_with_scattering_by_density_of_states_microvolt_per_K": {"300 K": [902, 704, 506, 317], "600 K": [969, 771, 572, 373], "900 K": [960, 762, 563, 362]}, "seebeck_coefficient_by_axis_microvolt_per_K": {"a": {"300 K": [896, 697, 499, 305], "600 K": [936, 737, 539, 339], "900 K": [933, 735, 536, 335]}, "c": {"300 K": [814, 615, 417, 215], "600 K": [838, 640, 441, 239], "900 K": [858, 660, 461, 261]}}, "conductivity_over_relaxation_time_1e18_per_ohm_m_s": {"300 K": [0.0014, 0.014, 0.14, 1.4], "600 K": [0.0015, 0.015, 0.15, 1.5], "900 K": [0.0015, 0.015, 0.15, 1.5]}, "conductivity_over_relaxation_time_by_axis_1e18_per_ohm_m_s": {"a": {"300 K": [0.0015, 0.015, 0.15, 1.5], "600 K": [0.0019, 0.019, 0.19, 1.9], "900 K": [0.002, 0.02, 0.2, 2.0]}, "c": {"300 K": [0.0013, 0.013, 0.13, 1.2], "600 K": [0.00071, 0.0071, 0.071, 0.67], "900 K": [0.00049, 0.0049, 0.049, 0.47]}}, "fermi_level_below_the_valence_band_top_eV": {"300 K": [-0.21, -0.15, -0.09, -0.03], "600 K": [-0.45, -0.33, -0.21, -0.09], "900 K": [-0.7, -0.53, -0.35, -0.16]}, "conductivity_mass_in_electron_masses": {"300 K": [20, 20, 20, 20], "600 K": [19, 19, 19, 19], "900 K": [19, 19, 19, 19]}, "seebeck_mass_in_electron_masses": {"300 K": [19, 19, 19, 19], "600 K": [14, 14, 14, 13], "900 K": [9.4, 9.4, 9.4, 9.1]}, "highest_power_factor_over_relaxation_time_1e10_W_per_m_K2_s": {"300 K": 11, "600 K": 16, "900 K": 16}, "doping_at_that_power_factor_per_cm3": {"300 K": 1e+21, "600 K": 1e+21, "900 K": 1e+21}, "seebeck_coefficient_at_that_power_factor_microvolt_per_K": {"300 K": 280, "600 K": 324, "900 K": 327}, "gap_of_these_bands_eV": 4.93}, "structure": {"cell": {"a": 9.518, "c": 13.515}, "sites": [["Ba", "18e", 0.3487, 0, 0.25], ["B", "12c", 0, 0, 0.114], ["O", "36f", 0.0059, 0.1491, 0.3864]], "relaxed_in": "r²SCAN", "starting_structure": "a calculated one from the Materials Project"}, "ground_state": {"method": "r²SCAN", "program": "dft", "energy_above_hull_meV_per_atom": 7, "magnetic_order": "none"}, "notes_on_the_results": {"notes": ["The holes are so heavy that they may hop rather than move in bands, which the calculation assumes.", "The bands have a gap of 4.93 eV, against a gap of 4.93 eV without spin–orbit coupling.", "Within 0.3 eV of their top, the valence bands have maxima at the zone-boundary point k = (0, 0, 1.5) (one valley, shared by 2 bands), at a point near k = (0.33, 0.33, 0.5) (6 valleys, 0.08 eV lower) and at Γ (one valley, 0.22 eV lower). Here k is in the reciprocal axes of the conventional cell. Valleys with a barrier of under 15 meV between them count as one.", "The highest power factor is sought among the dopings of 10¹⁷ to 10²¹ per cm³ that give the coefficient the carriers' own sign, and leave the Fermi level within 0.5 eV of the gap. At 300, 600 and 900 K it is still rising at one of those limits.", "The remaining notes are on the crystal's structure and ground state.", "The crystal lies 7 meV per atom above another structure of this formula, one from our own calculations in space group C2/c."]}, "run_times": {"this_property": ["r²SCAN+SOC single point with band energies (22 atoms, 32 k-points, bands at 19 k-points): 56 s on 4 vCPUs (Intel Xeon 6975P-C).", "r²SCAN+SOC single point with band energies (22 atoms, 32 k-points, bands at 104 k-points): 55 s on 16 vCPUs (AMD EPYC).", "r²SCAN+SOC single point with band energies (22 atoms, 32 k-points, bands at 22 k-points): 3 s on one H100 GPU.", "BoltzTraP2, band interpolation and Boltzmann transport (22 atoms, 24 bands, 117 irreducible k-points): 6 s on 4 vCPUs (Intel Xeon).", "BoltzTraP2, band interpolation and search for valleys (22 atoms, 24 bands, 117 irreducible k-points): 2 s on 4 vCPUs (AMD EPYC).", "Together these used 19 vCPU-minutes and 3 s of an H100."]}}